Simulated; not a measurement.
{"formula": "Ba3Te2Se", "space_group": "Immm", "property": "Seebeck coefficient against doping and temperature", "of": {"carriers": "holes"}, "method": {"name": "Boltzmann equation at a constant relaxation time, on r²SCAN's bands with spin–orbit coupling and without rVV10", "program": "The DFT code and BoltzTraP2 26.3.1", "known_error": "In our only tests with gaps over 1 eV in r²SCAN, on three oxides and TiCoSb, whose gaps reach 2.2 eV, it fell short of all 14 measured coefficients, typically by a third."}, "notes": ["BoltzTraP2 interpolated the bands from 297 k-points that symmetry leaves distinct, and misses further points near the edges by about 1 meV.", "Each mass is that of one parabolic band with as many holes and the same conductivity or Seebeck coefficient.", "The values without an axis are for grains of all orientations side by side.", "While one sign of carrier conducts, the coefficient depends on how the relaxation time changes with energy, and not on its length. The second set of values has scattering in proportion to the density of states, which in doped crystals missed measurements by more, nearly always falling short, and sometimes had the wrong sign.", "Doping only moves the Fermi level in the static crystal's bands, which is crude at 10²¹ per cm³. Phonon drag and polarons are left out, and whether the crystal can be so doped or so heated isn't calculated.", "The remaining notes are on the crystal's structure and ground state.", "The gap in r²SCAN+rVV10 is typically 20 to 30% too narrow, by our tests.", "With spin–orbit coupling a gap in r²SCAN+rVV10 is usually too narrow, so it needn't be nearer the real one than the gap without."], "caution": "Some of these results are doubtful; see the notes after them.", "structure": {"cell": {"a": 4.851, "b": 6.9, "c": 14.613}, "sites": [["Ba", "2a", 0, 0, 0], ["Ba", "4i", 0, 0, 0.3431], ["Te", "4j", 0.5, 0, 0.1692], ["Se", "2d", 0.5, 0, 0.5]], "relaxed_in": "r²SCAN+rVV10", "starting_structure": "a calculated one from the Alexandria database"}, "values": {"net_doping_per_cm3": [1e+18, 1e+19, 1e+20, 1e+21], "seebeck_coefficient_microvolt_per_K": {"300 K": [466, 279, 133, 52], "600 K": [602, 406, 225, 93], "900 K": [675, 478, 286, 125]}, "seebeck_coefficient_with_scattering_by_density_of_states_microvolt_per_K": {"300 K": [360, 178, 65, 4], "600 K": [491, 296, 128, 20], "900 K": [567, 370, 185, 46]}, "seebeck_coefficient_by_axis_microvolt_per_K": {"a": {"300 K": [453, 266, 126, 51], "600 K": [592, 396, 218, 96], "900 K": [672, 474, 284, 130]}, "b": {"300 K": [470, 283, 138, 61], "600 K": [614, 418, 238, 104], "900 K": [691, 494, 303, 138]}, "c": {"300 K": [480, 291, 134, 40], "600 K": [598, 402, 216, 70], "900 K": [658, 460, 267, 96]}}, "conductivity_over_relaxation_time_1e18_per_ohm_m_s": {"300 K": [0.043, 0.42, 3.9, 30], "600 K": [0.037, 0.37, 3.5, 27], "900 K": [0.031, 0.31, 3.0, 24]}, "conductivity_over_relaxation_time_by_axis_1e18_per_ohm_m_s": {"a": {"300 K": [0.051, 0.49, 4.2, 29], "600 K": [0.04, 0.4, 3.7, 27], "900 K": [0.033, 0.33, 3.1, 25]}, "b": {"300 K": [0.042, 0.41, 3.9, 36], "600 K": [0.038, 0.38, 3.7, 33], "900 K": [0.035, 0.35, 3.4, 30]}, "c": {"300 K": [0.036, 0.36, 3.5, 24], "600 K": [0.032, 0.32, 3.1, 21], "900 K": [0.026, 0.26, 2.5, 18]}}, "undoped_seebeck_coefficient_microvolt_per_K": {"900 K": -383}, "undoped_seebeck_coefficient_with_scattering_by_density_of_states_microvolt_per_K": {"900 K": -481}, "undoped_seebeck_coefficient_by_axis_microvolt_per_K": {"a": {"900 K": -379}, "b": {"900 K": -367}, "c": {"900 K": -408}}, "undoped_conductivity_over_relaxation_time_1e18_per_ohm_m_s": {"900 K": 0.00014}, "undoped_conductivity_over_relaxation_time_by_axis_1e18_per_ohm_m_s": {"a": {"900 K": 0.00015}, "b": {"900 K": 0.00016}, "c": {"900 K": 0.00012}}, "undoped_carriers_of_each_sign_per_cm3": {"900 K": 1500000000000000.0}, "fermi_level_below_the_valence_band_top_eV": {"300 K": [-0.07, 0.0, 0.09, 0.27], "600 K": [-0.21, -0.09, 0.05, 0.25], "900 K": [-0.39, -0.21, -0.02, 0.22]}, "conductivity_mass_in_electron_masses": {"300 K": [0.65, 0.67, 0.73, 0.95], "600 K": [0.76, 0.77, 0.8, 1.0], "900 K": [0.9, 0.9, 0.93, 1.2]}, "seebeck_mass_in_electron_masses": {"300 K": [0.81, 0.86, 1.1, 1.8], "600 K": [1.2, 1.2, 1.3, 1.6], "900 K": [1.4, 1.4, 1.4, 1.6]}, "highest_power_factor_over_relaxation_time_1e10_W_per_m_K2_s": {"300 K": 8.2, "600 K": 25, "900 K": 39}, "doping_at_that_power_factor_per_cm3": {"300 K": 8e+20, "600 K": 6e+20, "900 K": 7e+20}, "seebeck_coefficient_at_that_power_factor_microvolt_per_K": {"300 K": 58, "600 K": 116, "900 K": 149}, "with_a_coefficient_of_at_least_100_microvolt_per_K": {"highest_power_factor_over_relaxation_time_1e10_W_per_m_K2_s": {"300 K": 7.3}, "doping_at_that_power_factor_per_cm3": {"300 K": 2e+20}, "seebeck_coefficient_at_that_power_factor_microvolt_per_K": {"300 K": 101}}, "gap_of_these_bands_eV": 1.77}, "ground_state": {"method": "r²SCAN+rVV10", "program": "dft", "energy_above_hull_meV_per_atom": 17, "magnetic_order": "none"}, "notes_on_the_results": {"notes": ["The bands have a gap of 1.77 eV, against a gap of 1.99 eV without spin–orbit coupling.", "Within 0.3 eV of their top, the valence bands have maxima at Γ (one valley) and at Γ (one valley, 0.06 eV lower).", "The undoped values hang on the gap, and the coefficient above all on the assumption that electrons and holes have the same relaxation time. At 900 K they hold only for a perfect crystal, since a real one's defects can outnumber so few carriers. At 900 K the coefficient can be tens of μV/K off, since the sums count no state over 18 kT from the Fermi level. At 300 and 600 K the gap is too wide for the sums to give them.", "The highest power factor is sought among the dopings of 10¹⁷ to 10²¹ per cm³ that give the coefficient the carriers' own sign, and leave the Fermi level within 0.5 eV of the gap. At 300 K its coefficient is under 100 μV/K in size, so the carriers' own conduction of heat would leave a poor thermoelectric.", "The remaining notes are on the crystal's structure and ground state.", "Another structure of this formula, one from OQMD in space group P-3m1, lies 5 meV per atom below the crystal."]}, "run_times": {"this_property": ["r²SCAN single point, 2 runs (6 atoms): 8 s (48 k-points) and 12 s (160 k-points) on 4 vCPUs (AMD EPYC).", "r²SCAN single point with band energies, 2 runs (6 atoms, 48 k-points): 9 s (bands at 21 k-points) and 13 s (bands at 42 k-points) on 4 vCPUs (AMD EPYC).", "r²SCAN+SOC single point with band energies, 3 runs (6 atoms, 48 k-points): from 12 s (bands at 34 k-points) to 42 s (bands at 171 k-points) on 16 vCPUs (Intel Xeon), summing to 75 s.", "BoltzTraP2, band interpolation and Boltzmann transport (6 atoms, 9 bands, 297 irreducible k-points): 4 s on 4 vCPUs (AMD EPYC).", "BoltzTraP2, band interpolation and search for valleys (6 atoms, 9 bands, 297 irreducible k-points): 3 s on 4 vCPUs (AMD EPYC).", "Together these used 23 vCPU-minutes."]}}